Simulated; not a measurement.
{"material": "amorphous Sr₀.₉Zn₀.₁O₀.₈₆N₀.₁ on monolayer WS₂", "family": "amorphous insulators on monolayer channels", "design": {"channel": "WS2", "host": "Sr", "guest": "Zn", "share": 0.1, "nitrogen": 0.1}, "what": "band alignment of amorphous Sr₀.₉Zn₀.₁O₀.₈₆N₀.₁ and monolayer WS₂, as the mean of 16 stacks", "method": "A stack is periodic, with one perfect trigonal prismatic sheet of 12 formula units between the two faces of a film of the insulator. The film was melted and quenched alone by the learned potential PET-MAD, with every mass set to 25 u, and four hydrogens on each face, which extra anions balance (two H₂O in an oxide). Restraints kept it within 21 Å, the anions apart, and each hydrogen on an anion near its face. That potential, with D3's dispersion, laid the sheet on the film and set the stack's height. Then r²SCAN+rVV10 relaxed its atoms for up to about eight steps at Γ, and r²SCAN at one other k-point lined up the sheet and the film's middle by the potentials at their atoms. The insulator's edges are medians over 6 cells of the glass alone, which PET-MAD quenched and r²SCAN relaxed. They are from PBE0 with 1/ε∞ of exact exchange, in one snapshot of PET-MAD's zero-point and 300 K vibrations. The sheet is cut from the 2H crystal, as r²SCAN+rVV10 relaxes that. Its edges are the free sheet's in HSE06, each moved as spin–orbit coupling moves r²SCAN's. The code is our DFT code, but for the crystal, the spin–orbit shifts and the glass's ε∞, which are VASP's. The optical permittivity is from r²SCAN in VASP.", "check_against_measurements": {"summary": "This method failed its check, against 20 barriers for holes by photoemission on MoS₂ and WS₂ of one or more layers. A change of insulator was 1.31 eV off (root mean square), where 0.5 was allowed and predicting no change gives 1.28. The values were 1.0 eV off, and the worst, one each of TiO₂ and ZnO, 2.5 eV. Three changes of channel on silica were 0.95 eV off, against 0.57. Six conduction edges by internal photoemission were from 0.4 eV too low to 1.4 eV too high. These figures are from before hydrogen was tethered to the anions in the melt. The channel's gap, which the barrier for electrons subtracts, is unchecked, as are the density, the permittivity and the bonds.", "properties": {}}, "caveats": ["The barriers rest on the dipoles of the film's faces, which the potential and the assumed amount of hydrogen set, and the standard errors leave that out. The potential feels no long-range field, and nothing keeps a film unpolarised. So a stack's barriers are for the film's middle, between faces whose own can differ by 2 eV. An insulator that is grown on a sheet may meet it quite differently, and its screening of the sheet's gap isn't included.", "A stack has a gap if r²SCAN gives it over 0.3 eV at its one k-point. The others are averaged in, and the mean is unsound if they are the majority.", "By our own rule, a cell is partly crystallised if its cations' strongest Bragg peak is over half a perfect crystal's. Glassy ones have 0.15 to 0.4 of it, and some lie between.", "The hybrid's gaps of these glasses can miss those of real films by about 2 eV either way. Silica's is 9.9 eV against a measured 8.9 (Afanas'ev and Stesmans, 2000).", "The quick quench leaves defects in some films, such as molecules of water, or silicon with under four anions."], "percent_of_stacks_with_a_gap": 6.25, "channel_gap_ev": 2.09, "values": {"electron_barrier_ev": null, "hole_barrier_ev": null, "insulator_gap_ev": 3.103}, "standard_errors_of_sampling": {"electron_barrier_ev": 0.161, "hole_barrier_ev": 0.199, "insulator_gap_ev": 0.174}, "standard_deviation_between_stacks_ev": 0.478, "with_the_glass_edges_from": {"r2scan": {"electron_barrier_ev": null, "hole_barrier_ev": null}, "hse06": {"electron_barrier_ev": null, "hole_barrier_ev": null}, "dielectric_dependent_pbe0_at_rest": {"electron_barrier_ev": null, "hole_barrier_ev": null}}, "partly_crystallised_but_counted_with_the_rest": {"stacks": "7 of 16", "cells_of_the_glass": "0 of 6"}, "estimate_for_four_sheets": {"how": "No such stack was calculated. Four free sheets' edges are placed by the potentials at their outermost sheet's atoms, in the monolayer's line-up. They are from a 6×6 k-mesh, which can widen the gap by about 0.1 eV.", "electron_barrier_ev": null, "hole_barrier_ev": null, "channel_gap_ev": 1.674}, "definitions": "The barrier for holes is the channel's valence edge less the insulator's, and that for electrons is the insulator's conduction edge less the channel's. By our own rule, the glass's valence edge passes over one filled level for every 20 anions, which in oxides usually puts it 0.2 to 0.7 eV under the highest, and with nitrogen can put it further. Its conduction edge passes over up to as many empty levels that are spread over fewer than ten atoms.", "notes_on_the_results": {"why_null": "Most of this design's stacks have no gap, so charge can cross their interfaces and pin the line-up. The mean barriers are left null, as are those of each stack with no gap."}, "run_times": ["r²SCAN and HSE06 on the channel in our DFT code, 2 runs (3 to 12 atoms): 22 to 28 s each on 16 vCPUs (AMD EPYC, Intel Xeon).", "melt, quench and vibrations of the glass with PET-MAD, 6 runs (104 atoms): 2,010 to 2,328 s each on 4 vCPUs (AMD EPYC).", "r²SCAN relaxation of the glass in our DFT code, 6 runs (104 atoms): 210 to 1,118 s each on 16 vCPUs (AMD EPYC, Intel Xeon).", "levels of the glass in our DFT code, once with HSE06 and twice with dielectric-dependent PBE0, 6 runs (104 atoms): 412 to 640 s each on 16 vCPUs (AMD EPYC, Intel Xeon).", "melt and quench of the film with PET-MAD, 16 runs (127 atoms): 1,657 to 3,925 s each on 4 vCPUs (AMD EPYC).", "relaxation of the sheet on the film with PET-MAD and D3, 16 runs (163 atoms): 245 to 634 s each on 4 vCPUs (AMD EPYC).", "r²SCAN+rVV10 relaxation of the stack in our DFT code, 16 runs (163 atoms): 104 to 286 s each on 16 vCPUs (AMD EPYC, Intel Xeon)."]}